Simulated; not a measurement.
{"formula": "Ba8PdAs2", "space_group": "C2/m", "property": "electric field gradients and quadrupole couplings", "method": {"name": "r²SCAN", "program": "dft", "known_error": "These runs use the DFT code's usual PAW data, as the ground state did."}, "notes": ["The gradients are for atoms at rest. Vzz is the tensor's principal value of largest size. A coupling is the size of eQVzz/h, for the isotope's tabulated quadrupole moment Q (Stone, IAEA, INDC(NDS)-0833, 2021). A site's number counts its element's sites in the structure's order.", "The gradients are those of the magnetic state, whose order, uneven filling of the orbitals or slight distortion can give a site a gradient or an asymmetry that the structure's symmetry forbids. Where it makes a site's atoms differ, the largest is given. An NQR line leaves out the hyperfine field of that order, which would split it.", "The remaining notes are on the crystal's structure and ground state.", "r²SCAN can give a metal moments that are too large, or that the real one lacks, and can choose the wrong order."], "caution": "Some of these results are doubtful; see the notes after them.", "values": {"sites": {"Ba1": {"Vzz_1e21_V_per_m2": -14.4, "asymmetry": 0.09, "isotope": "137Ba", "quadrupole_coupling_size_MHz": 82.0, "highest_NQR_line_MHz": 41.1}, "Ba2": {"Vzz_1e21_V_per_m2": -8.87, "asymmetry": 0.78, "isotope": "137Ba", "quadrupole_coupling_size_MHz": 50.6, "highest_NQR_line_MHz": 27.7}, "Ba3": {"Vzz_1e21_V_per_m2": 10.8, "asymmetry": 0.51, "isotope": "137Ba", "quadrupole_coupling_size_MHz": 61.5, "highest_NQR_line_MHz": 32.0}, "Pd": {"Vzz_1e21_V_per_m2": null}, "As": {"Vzz_1e21_V_per_m2": -2.38, "asymmetry": 0.19, "Vzz_axis": "towards a neighbouring Ba", "isotope": "75As", "quadrupole_coupling_size_MHz": 17.9, "highest_NQR_line_MHz": 9.01}}}, "structure": {"cell": {"a": 13.959, "b": 9.974, "c": 8.136, "beta": 107.74}, "sites": [["Ba", "4i", 0.1346, 0, 0.7447], ["Ba", "4i", 0.4346, 0, 0.2611], ["Ba", "8j", 0.1519, 0.2105, 0.2459], ["Pd", "2a", 0, 0, 0], ["As", "4i", 0.3045, 0, 0.5314]], "relaxed_in": "r²SCAN", "starting_structure": "a calculated one from the Alexandria database"}, "ground_state": {"method": "r²SCAN", "program": "dft", "energy_above_hull_meV_per_atom": null, "magnetic_order": "ferromagnetic", "kind_of_order_is_decided_in_this_method": false}, "notes_on_the_results": {"notes": ["In 10²¹ V/m², Vzz comes out as −3.87 (asymmetry 0.93) at Pd. That isn't given as a value, since it's what is left of large parts that cancel, on which our codes have disagreed.", "By Löwdin's projections in the DFT code, As's p orbital along the axis of Vzz holds 1.35 electrons, and the two across it 1.34 each on average. These counts move charge from anions to cations, so they compare only between sites with like neighbours, and to about 0.03 electron. In our tests an imbalance of under 0.2 electron followed the gradient poorly.", "At Ba1, Ba2 and Ba3, a coarser mesh of k-points may change the gradient by up to a quarter, or by 0.04 × 10²¹ V/m² where it is small.", "Where the asymmetry is near 1, Vzz's sign and axis say little.", "The remaining notes are on the crystal's structure and ground state.", "We don't give the energy above the hull, which is in doubt."]}, "run_times": {"this_property": ["r²SCAN single point with electric field gradients (11 atoms, 384 k-points, spin-polarised): 9.7 min on 16 vCPUs (Intel Xeon).", "r²SCAN single point with electric field gradients on a coarser k-mesh as a check (11 atoms, 175 k-points, spin-polarised): 2.1 min on 16 vCPUs (Intel Xeon).", "r²SCAN single point, 2 runs (11 atoms, 175 k-points, spin-polarised): 5.2 to 7.8 min each on 16 vCPUs (AMD EPYC).", "Together these used 6.6 vCPU-hours."]}}